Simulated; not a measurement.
{"formula": "CuN3", "space_group": "I4_1/a", "property": "relaxed structure and ground state", "method": {"name": "LAK", "program": "VASP 6.6.1", "in_general": "The crystal is relaxed with density functional theory in VASP, a plane-wave PAW code, using LAK, a meta-GGA functional, with spin. DFT starts from a learned potential's guess (PET-MAD or PET-OMat) where that lies near the starting structure, and from the starting structure too where the guess goes far. A few collinear magnetic orders are tried wherever a moment survives, and the relaxation keeps the starting symmetry unless such an order lowers it. All this is at 0 K, for perfectly ordered crystals, without zero-point energy, spin–orbit coupling, a Hubbard U or long-range dispersion forces. VASP gives the energies, forces and stresses, and our own optimiser moves the atoms and the cell, with the stress corrected for the finite cutoff."}, "values": {"volume_Å3_per_atom": 13.68, "density_g_per_cm3": 3.2, "formation_energy_eV_per_atom": 0.516, "band_gap_eV": 1.68, "least_direct_gap_eV": 1.68, "magnetic_order": "none"}, "structure": {"origin_choice": 2, "cell": {"a": 8.675, "c": 5.818}, "sites": [["Cu", "8c", 0, 0, 0], ["N", "8d", 0, 0, 0.5], ["N", "16f", 0.0041, 0.0533, 0.3145]], "relaxed_in": "LAK", "starting_structure": "a measured one from the Crystallography Open Database", "before_relaxation": {"space_group": "I4_1/a", "origin_choice": 2, "cell": {"a": 8.653, "c": 5.594}, "sites": [["Cu", "8c", 0, 0, 0], ["N", "8d", 0, 0, 0.5], ["N", "16f", 0.077, 0.077, 0.375]]}}, "measured": ["The calculation began from the structure of COD 2310148 (Wilsdorf, Acta Crystallographica, 1948, doi:10.1107/S0365110X48000314)."], "notes_on_the_results": {"notes": ["Relaxed CuN₃: space group I4_1/a, which is within 0.1 Å of space group I4_1/amd, 16 atoms in the primitive cell, 13.68 Å³ per atom, 3.20 g/cm³", "Neighbours: Cu has 2 N at 1.89 Å (180° apart) [4 more N at 2.76 to 2.81 Å]. N1 has 2 N at 1.17 Å (180° apart). N2 has 1 N at 1.17 Å and 1 Cu at 1.89 Å (N–N–Cu 142°). The shortest Cu–Cu distance is 3.39 Å.", "The strongest bonds, judged by their lengths, form chains, and the shortest contact between those is Cu–N at 2.76 Å.", "DFT ends in this structure both from the starting structure and from a learned potential's guess.", "Formation energy: 0.516 eV per atom, from fcc Cu (space group Fm-3m) and N₂ molecules.", "Magnetism: no moments survive from a start with parallel spins.", "Band gap (LAK): 1.68 eV, direct, at Γ."]}, "run_times": {"this_calculation": ["The learned potential PET-MAD, first guess at the structure, which DFT may not use (16 atoms): 13 s on 4 vCPUs (Intel Xeon).", "VASP, LAK single point, 2 runs (16 atoms, 32 k-points, spin-polarised, light settings): 3.6 to 3.8 min each on 4 vCPUs (AMD EPYC).", "The learned potential PET-OMat, finite-difference Hessian to precondition DFT's relaxation, 3 runs (16 atoms): 9 to 10 s each on 4 vCPUs (AMD EPYC), summing to 29 s.", "VASP, LAK relaxation, 2 runs (16 atoms): 15 min (32 k-points, 7 steps) and 29 min (3×3×3 k-mesh, 19 steps) on 4 vCPUs (AMD EPYC).", "VASP, LAK relaxation (16 atoms, 96 k-points, 7 steps): 8.0 min on 16 vCPUs (AMD EPYC).", "VASP, LAK single point with band energies (16 atoms, 45 k-points, bands at 45 k-points): 2.2 min on 16 vCPUs (AMD EPYC).", "Together these used 6.2 vCPU-hours."]}}